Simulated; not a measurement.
{"formula": "TlLaP2S6", "space_group": "P2_1/c", "property": "band gap", "method": {"name": "HSE06, without phonons or spin–orbit coupling, but for the values that name the coupling", "program": "dft", "known_error": "In our tests on 150 semiconductors to which it gave 1 to 4 eV, HSE06 missed the measured gap by 0.3 eV on average, and was up to about 1 eV too narrow in ionic ones."}, "notes": ["HSE06's band edges were sought on its k-mesh, at points where the ground state's bands lie at or near their edges, and where its own levels pointed to a narrower gap. So a place that symmetry doesn't fix is usually taken from those bands, and is only rough.", "The change that spin–orbit coupling makes to the gap is from HSE06 made self-consistent with it.", "Coordinates of k are in the reciprocal axes of the conventional cell."], "values": {"band_gap_eV": 3.48, "gap_type": "indirect", "valence_top_at": "near k = (0.51, 0.25, −0.04)", "conduction_bottom_at": "Γ", "least_direct_gap_eV": 3.56, "least_direct_gap_at": "Γ", "band_gap_with_spin_orbit_eV": 3.45, "least_direct_gap_with_spin_orbit_eV": 3.53}, "structure": {"cell": {"a": 11.961, "b": 7.489, "c": 11.422, "beta": 109.94}, "sites": [["Tl", "4e", 0.1295, 0.0934, 0.3757], ["La", "4e", 0.3501, 0.6069, 0.5966], ["P", "4e", 0.2074, 0.6209, 0.2672], ["P", "4e", 0.3247, 0.1022, 0.7533], ["S", "4e", 0.1124, 0.5263, 0.3677], ["S", "4e", 0.1258, 0.7065, 0.0916], ["S", "4e", 0.2174, 0.2121, 0.1426], ["S", "4e", 0.3266, 0.692, 0.8621], ["S", "4e", 0.4077, 0.1887, 0.9306], ["S", "4e", 0.4426, 0.5132, 0.1823]], "relaxed_in": "r²SCAN+rVV10", "starting_structure": "a calculated one from the Materials Project"}, "ground_state": {"method": "r²SCAN+rVV10", "program": "dft", "energy_above_hull_meV_per_atom": 0, "band_gap_eV": 2.82, "band_gap_with_spin_orbit_eV": 2.79, "magnetic_order": "none"}, "run_times": {"this_property": ["HSE06 single point with band energies, 2 runs (40 atoms, 9 k-points): 23 s (bands at 1 k-point) and 47 s (bands at 9 k-points) on 32 vCPUs (AMD EPYC).", "HSE06+SOC single point with band energies (40 atoms, 9 k-points, bands at 1 k-point): 3.9 min on 32 vCPUs (Intel Xeon).", "Together these used 2.7 vCPU-hours."]}}